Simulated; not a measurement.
{"formula": "Ta3Nb2W3", "space_group": "Immm", "property": "orbital make-up of the electronic states", "method": {"name": "r²SCAN, with Löwdin's projections of the states", "program": "our DFT code", "known_error": "In our tests on 61 crystals, our DFT code and VASP agreed within 0.05 eV on a centre and 1 point on a share nine times in ten, but another choice of orbitals often changes a share by 10 to 60% of itself, and typically moves a centre by 0.1 eV, or by 0.3 for an early metal's d and 0.7 for a metal's p."}, "notes": ["Our DFT code projects the states on free atoms' orbitals, made orthogonal by Löwdin's method, and our own script averages over energy, so counts and shares are approximate.", "A shell's centre is the mean energy of the middle 80% of its filled states, over all its element's atoms, and its marks are the means around their 10% and 90% points. Its count includes its share of the bonds, so a formally empty shell has one too.", "Energies are from the Fermi level, and states are counted down to −17 eV. A shell may have gaps between its marks, so its centre is a mean and needn't be a level. Weight in a distant band can pull a mark far out, and the centre too.", "Densities of states are of both spins, and are converged to about 5%, except beside narrow peaks and in dips. Those at the Fermi level are averaged over about 0.1 eV, so beside a steep edge they take in its tail.", "The rest of the states lies in shells that aren't named, such as most elements' outer s, or in no orbital, as between the atoms. Most metals' empty p shells aren't projected on, so their neighbours' counts and shares take in part of that weight.", "These states are calculated without spin–orbit coupling, which would split Ta 5d and W 5d."], "structure": {"cell": {"a": 4.538, "b": 4.639, "c": 12.979}, "sites": [["Ta", "2a", 0, 0, 0], ["Ta", "4j", 0.5, 0, 0.3778], ["Nb", "4i", 0, 0, 0.2487], ["W", "2c", 0.5, 0.5, 0], ["W", "4j", 0.5, 0, 0.1244]], "relaxed_in": "r²SCAN", "starting_structure": "a calculated one from the Alexandria database"}, "values": {"filled_shells": {"Ta 5d": {"electrons_per_atom": 4.0, "centre_eV": -1.99, "lower_mark_eV": -4.1, "upper_mark_eV": -0.4}, "Nb 4d": {"electrons_per_atom": 4.3, "centre_eV": -1.92, "lower_mark_eV": -4.0, "upper_mark_eV": -0.4}, "W 5d": {"electrons_per_atom": 4.9, "centre_eV": -2.09, "lower_mark_eV": -4.1, "upper_mark_eV": -0.6}}, "states_at_the_fermi_level_per_eV_per_atom": 0.85, "mean_states_per_eV_per_atom_in_ranges_from_the_fermi_level": {"−1.5 to 0 eV": 1.26, "−0.3 to 0 eV": 0.98, "0 to 0.3 eV": 0.71, "0 to 1.5 eV": 0.46}, "shares_at_the_fermi_level_percent": {"Ta 5d": 39, "W 5d": 24, "Nb 4d": 22, "the rest": 16}, "states_at_the_fermi_level_per_eV_per_atom_of_its_element": {"Ta 5d": 0.88, "Nb 4d": 0.74, "W 5d": 0.55}}, "ground_state": {"method": "r²SCAN", "program": "our DFT code", "energy_above_hull_meV_per_atom": 40, "magnetic_order": "none"}, "notes_on_the_results": {"notes": ["Within 1.5 eV of the Fermi level the density of states, per eV and atom and averaged over about 0.1 eV, is highest (1.60) at −0.70 eV. It stays above half of that from −2.28 to +0.08 eV, which reaches beyond those 1.5 eV. Within 1.5 eV of the Fermi level it is lowest (0.34) at +1.15 eV."]}, "run_times": {"this_property": ["Our DFT code, r²SCAN single point with density of states (8 atoms, 8×8×8 k-mesh, 15×15×15 k-mesh for the density of states): 28 s on 16 vCPUs (AMD EPYC)."]}}